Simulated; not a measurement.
{"formula": "SrCu2GeSi", "space_group": "I4mm", "property": "surface energy and work function", "of": {"face": "(1 0 1)", "terminations": ["Cu, with Ge at 0.51 Å beneath it as cut", "Sr, with Cu at 0.98 Å and Si at 1.44 Å beneath it as cut"]}, "method": {"name": "r²SCAN on a slab", "program": "dft", "known_error": "In our r²SCAN tests, work functions were 0.2 eV too low on average and up to 0.7 (37 faces of 16 crystals), and five elements' mean surface energies within 21% of measurement; compounds' are untested."}, "notes": ["The surface stress is rough: in our test on one face of a metal, it went from 0.8 to 1.9 N/m with the mesh and the thickness.", "The cut breaks 17.4 Sr–Cu (3.25 to 3.30 Å), 8.7 Cu–Cu (2.98 Å), 8.7 Sr–Ge (3.22 Å), 8.7 Sr–Si (3.25 Å), 4.4 Cu–Ge (2.48 Å) and 4.4 Cu–Si (2.41 Å) bonds per nm², for the two new faces together.", "The slab's two sides differ, so its energy and stress are their means, and any pair of numbers is in the order of the terminations.", "The slab is bare and stoichiometric. A learned potential (PET-OMat) chose its cut and starting positions, from which r²SCAN relaxed it, with its middle held. A reconstruction may have been missed, and no other thickness was tried."], "values": {"mean_surface_energy_J_per_m2": 1.18, "work_function_eV": [4.85, 1.82], "mean_tensile_surface_stress_averaged_over_directions_N_per_m": 0.9, "outer_atoms_move_out_from_slab_middle_A": [{"Cu": -0.42}, {"Sr": -0.1}]}, "structure": {"cell": {"a": 4.21, "c": 10.047}, "sites": [["Sr", "2a", 0, 0, 0], ["Cu", "4b", 0, 0.5, 0.2464], ["Ge", "2a", 0, 0, 0.3778], ["Si", "2a", 0, 0, 0.6295]], "relaxed_in": "r²SCAN", "starting_structure": "a calculated one from the Open Quantum Materials Database", "slab": {"atoms": 20, "thickness_A": 15.5, "surface_cell": {"a": 4.21, "b": 5.84, "gamma": 111.1}}}, "ground_state": {"method": "r²SCAN", "program": "dft", "energy_above_hull_meV_per_atom": 29, "magnetic_order": "none"}, "notes_on_the_results": {"notes": ["Another cut of this face gives 1.1 J/m², as the mean of its two sides."]}, "run_times": {"this_property": ["The learned potential PET-OMat, first guess at the structure, which DFT may not use (5 atoms): 11 s on 4 vCPUs (Intel Xeon).", "The learned potential PET-OMat, screening and relaxations of candidate slabs, 3 runs (at most 112 atoms): from 32 s (1 face) to 4.3 min (13 faces) on 16 vCPUs, summing to 5.5 min.", "r²SCAN relaxation in a fixed cell, 5 runs (cell with vacuum): from 75 s (30 atoms, 45 k-points, 4 steps) to 3.9 min (40 atoms, 35 k-points, 5 steps) on 16 vCPUs (Intel Xeon), summing to 12 min.", "r²SCAN single point, 7 runs: from 33 s (20 atoms, 169 k-points, cell with vacuum) to 3.2 min (30 atoms, 91 k-points, cell with vacuum) on 16 vCPUs, summing to 11 min.", "r²SCAN single point, 2 runs (5 atoms): 1.7 min (2,873 k-points) and 2.5 min (2,275 k-points) on 4 vCPUs (Intel Xeon).", "Together these used 7.7 vCPU-hours.", "These runs were for 5 cuts of its faces together."]}}